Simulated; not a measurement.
{"formula": "Au2AgAl", "space_group": "Imm2", "property": "orbital make-up of the electronic states", "method": {"name": "r²SCAN, with Löwdin's projections of the states", "program": "our DFT code", "known_error": "In our tests on 61 crystals, our DFT code and VASP agreed within 0.05 eV on a centre and 1 point on a share nine times in ten, but another choice of orbitals often changes a share by 10 to 60% of itself, and typically moves a centre by 0.1 eV, or by 0.3 for an early metal's d and 0.7 for a metal's p."}, "notes": ["Our DFT code projects the states on free atoms' orbitals, made orthogonal by Löwdin's method, and our own script averages over energy, so counts and shares are approximate.", "A shell's centre is the mean energy of the middle 80% of its filled states, over all its element's atoms, and its marks are the means around their 10% and 90% points. Its count includes its share of the bonds, so a formally empty shell has one too.", "Energies are from the Fermi level, and states are counted down to −12 eV, or −17 for Al 3p. A shell may have gaps between its marks, so its centre is a mean and needn't be a level. Weight in a distant band can pull a mark far out, and the centre too.", "Densities of states are of both spins, and are converged to about 5%, except beside narrow peaks and in dips. Those at the Fermi level are averaged over about 0.1 eV, so beside a steep edge they take in its tail.", "These states are calculated without spin–orbit coupling, which would split Au 5d."], "caution": "Some of these results are doubtful; see the notes after them.", "structure": {"cell": {"a": 3.617, "b": 4.234, "c": 8.726}, "sites": [["Au", "2a", 0, 0, 0], ["Au", "2b", 0, 0.5, 0.2332], ["Ag", "2a", 0, 0, 0.4616], ["Al", "2b", 0, 0.5, 0.7201]], "relaxed_in": "r²SCAN", "starting_structure": "a calculated one from the Alexandria database"}, "values": {"filled_shells": {"Au 5d": {"electrons_per_atom": 9.7, "centre_eV": -5.09, "lower_mark_eV": -6.8, "upper_mark_eV": -3.3}, "Ag 4d": {"electrons_per_atom": 9.8, "centre_eV": -5.2, "lower_mark_eV": -6.8, "upper_mark_eV": -3.5}, "Al 3p": {"electrons_per_atom": 2.5, "centre_eV": -4.32, "lower_mark_eV": -7.8, "upper_mark_eV": -0.7}}, "states_at_the_fermi_level_per_eV_per_atom": 0.22, "mean_states_per_eV_per_atom_in_ranges_from_the_fermi_level": {"−1.5 to 0 eV": 0.28, "−0.3 to 0 eV": 0.24, "0 to 0.3 eV": 0.2, "0 to 1.5 eV": 0.23}, "shares_at_the_fermi_level_percent": {"Al 3p": 37, "Au 5d": 13, "Ag 4d": 5, "the rest": 45}, "states_at_the_fermi_level_per_eV_per_atom_of_its_element": {"Au 5d": 0.058, "Ag 4d": 0.048, "Al 3p": 0.32}}, "ground_state": {"method": "r²SCAN", "program": "our DFT code", "energy_above_hull_meV_per_atom": 58, "magnetic_order": "none"}, "notes_on_the_results": {"notes": ["Within 1.5 eV of the Fermi level the density of states, per eV and atom and averaged over about 0.1 eV, is highest (0.32) at the upper end of that range. Within 1.5 eV of the Fermi level it is lowest (0.19) at +0.20 eV.", "The rest of the states lies in shells that aren't named, such as most elements' outer s, or in no orbital, as between the atoms. At the Fermi level it is so large that the named shells are a poor description. Most metals' empty p shells aren't projected on, so their neighbours' counts and shares take in part of that weight.", "The remaining notes are on the crystal's structure and ground state.", "Another structure of this formula, one from Alexandria in space group P4/mmm, lies 45 meV per atom below the crystal."]}, "run_times": {"this_property": ["Our DFT code, r²SCAN single point with density of states (4 atoms, 11×11×11 k-mesh, 20×20×20 k-mesh for the density of states): 31 s on 16 vCPUs (Intel Xeon)."]}}